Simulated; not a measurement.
{"material": "amorphous SiO₂/largely crystalline HfO₂ with an oxide layer of 75% Ti and 25% Mg", "family": "dipole layers between amorphous silica and largely crystalline hafnia", "design": {"dopant": "Mg", "codopant": "Ti", "share": 75}, "added_cations_1e14_per_cm2": {"Mg": 1.81, "Ti": 5.44}, "method": "Learned potentials made this structure. NEP89 quenched the two films, and PET-MAD relaxed them, and then, with every mass set to 25 u, melted the middle of the stack at 5000 K, held it at 3200 K for 4.5 ps, cooled it to 1400 K in 9 ps and then to 100 K, and relaxed it. r²SCAN at 500 eV (PAW, Γ point, dipole correction) then relaxed it for up to 12 steps, towards 0.12 eV/Å. Atoms tagged 0 stayed where the potentials put them, and those tagged 2 moved as one body. The undoped stacks' and crystalline oxides' values were calculated beforehand in the DFT code, with the same PAW files. A threshold shift is the vacuum step of a blank, which is the same stack with a layer of HfO₂, less this stack's.", "check_against_measurements": "This method missed its check: for six elements, differences between mean shifts were 0.32 V off, where 0.25 was allowed and predicting no change gives 0.44. That supports a large change's direction, and not its size. The other quantities are unchecked. Measured with Ti alone, in other stacks: about +0.25 V for 1 nm of its oxide (Maeng et al., Applied Physics Letters 96, 082905, 2010).", "limits": "There is no silicon channel, gate metal or fixed charge, and the layer was put at the interface by hand. The potentials have no explicit long-range electrostatics. PET-MAD's energies favour large dipoles more than r²SCAN's do, so it probably exaggerates differences between layers. The slab's free faces can set its gap. The melt's height is fixed by an assumed volume for each oxide, which the added thickness mostly repeats.", "note": "This is one small glass. Its step scatters from glass to glass by 0.6 to 1.2 V, depending on the layer, so only the mean of many is a prediction. A state's shares are as the DFT code divides it among the atoms, and another division would give other shares.", "zero_of_the_shifts": "The blank only adds HfO₂ to HfO₂, which should shift nothing, yet its vacuum step lies 0.26 ± 0.05 V from that of the stack with no layer, for an unknown cause. So the zero of these shifts is unsure by about that much, and those from the blank were mostly more negative than the measured ones. This layer's mean shift is negative from the blank and positive from the stack with no layer, so the calculation doesn't show which way it moves a threshold.", "threshold_shift_of_all_cells_V": {"mean": -0.209, "standard_error": 0.064, "cells": 125, "mean_from_the_stack_with_no_layer": 0.057}, "r2SCAN": {"vacuum_step_hafnia_less_silica_eV": -1.707, "slab_gap_eV": 2.668, "highest_filled_state_shares": {"O": 0.94, "Si": 0.04, "Hf": 0.0, "Ti": 0.0, "Mg": 0.02}, "lowest_empty_state_shares": {"O": 0.19, "Si": 0.0, "Hf": 0.04, "Ti": 0.76, "Mg": 0.0}, "threshold_shift_V": 0.08, "largest_force_left_eV_per_angstrom": 0.101, "dopants": {"Mg": {"effective_coordination_number": 3.95, "oxygen_bond_angstrom": 1.993, "share_of_its_oxygens_on_Si": 0.71, "share_of_its_oxygens_on_Hf": 0.29}, "Ti": {"effective_coordination_number": 4.16, "oxygen_bond_angstrom": 1.861, "share_of_its_oxygens_on_Si": 0.28, "share_of_its_oxygens_on_Hf": 0.68}}, "Si_O_Si_bridges": 41, "oxygens_on_one_Si": 14, "O_O_bonds": 0}, "structure_from_the_learned_potentials": {"cell_angstrom": [10.5, 10.5, 29.0], "elements": "O O O Si O Si Si Si O O O O O O Si O Si Si O O O O O O Si O Si O O Si Si Si O Si O O O Si Si O O O O O O O O Si O O O Si O Si O O O O O O Si O Si O Si O Si O Si O Si O O O O O O O Hf O O O O O O Hf Hf Hf O Hf O Hf O O Hf O O O O O O O O O O Hf O O Hf O O O O Hf O Hf Hf O O O O Hf O Hf O O Hf O O O Hf Hf O O Hf Hf Hf Hf O Hf Hf O O Hf Ti O Ti O O O Ti O Ti Ti Mg Ti O O O O O O Mg O O O", "tags": "1010001111111110011110001100010101011111001110111010111000000010011100001121121121221222111112221212112112221122111122222121122111112122222122211111111111111111111111", "positions_angstrom": [[0.861, 2.878, 15.367], [4.009, 0.845, 5.909], [3.287, 0.645, 12.923], [4.506, 9.771, 6.024], [3.148, 3.468, 6.376], [2.521, 4.906, 6.972], [3.488, 4.793, 9.918], [9.073, 2.989, 9.446], [5.129, 5.5, 13.493], [0.442, 7.913, 10.374], [9.642, 1.821, 12.784], [9.423, 9.867, 15.041], [2.426, 5.518, 10.811], [7.612, 9.186, 12.151], [4.879, 4.415, 14.656], [4.399, 2.02, 8.269], [7.486, 9.611, 6.215], [4.216, 1.918, 9.864], [3.793, 3.414, 14.051], [3.508, 0.519, 10.281], [4.69, 7.365, 11.59], [7.993, 0.663, 6.074], [10.472, 0.589, 6.458], [8.596, 8.468, 5.801], [4.795, 7.052, 13.173], [7.104, 6.722, 11.287], [9.773, 7.464, 6.357], [3.448, 8.718, 5.312], [9.188, 4.302, 8.486], [2.636, 0.064, 11.561], [3.411, 1.947, 6.971], [7.61, 9.804, 10.66], [0.634, 7.739, 5.467], [0.392, 2.038, 11.744], [2.069, 1.305, 7.63], [1.153, 0.697, 11.336], [0.138, 9.156, 12.735], [7.431, 7.649, 12.589], [1.07, 8.108, 11.84], [7.875, 3.269, 10.521], [2.666, 6.396, 6.264], [0.243, 10.16, 8.854], [8.673, 8.954, 9.827], [3.315, 3.196, 10.244], [0.992, 6.745, 12.676], [9.349, 5.873, 6.284], [6.118, 9.707, 10.005], [0.305, 9.509, 14.281], [2.452, 8.955, 11.645], [8.902, 1.745, 8.352], [5.619, 2.018, 10.608], [9.834, 4.478, 6.998], [5.074, 5.195, 10.217], [7.054, 2.087, 11.301], [10.415, 2.817, 10.384], [1.863, 9.152, 7.153], [10.144, 7.732, 7.934], [6.03, 9.548, 5.442], [9.42, 3.087, 6.192], [0.948, 4.583, 7.146], [9.185, 1.55, 6.752], [3.348, 5.159, 8.33], [5.647, 6.674, 10.445], [7.209, 9.273, 7.778], [2.166, 7.961, 6.038], [5.651, 9.772, 17.935], [10.14, 8.699, 9.233], [6.806, 2.012, 12.905], [1.078, 0.036, 7.514], [4.611, 9.432, 7.621], [5.838, 8.989, 8.576], [5.655, 7.423, 8.964], [8.479, 2.351, 15.374], [0.364, 0.821, 20.051], [1.568, 4.371, 23.635], [5.533, 0.927, 19.976], [8.307, 6.372, 18.969], [4.007, 0.862, 23.685], [0.651, 0.96, 16.615], [5.825, 8.011, 19.944], [1.604, 2.624, 21.678], [2.561, 1.308, 16.611], [1.567, 0.871, 23.632], [6.82, 7.865, 23.636], [8.092, 1.21, 19.671], [5.445, 4.365, 22.162], [0.197, 4.368, 22.16], [8.113, 6.114, 23.26], [8.257, 3.462, 18.616], [6.472, 2.594, 19.299], [3.196, 10.186, 18.684], [1.395, 6.121, 19.535], [5.706, 4.321, 20.111], [4.01, 4.364, 23.686], [5.445, 0.863, 22.163], [9.258, 0.867, 23.688], [9.863, 4.629, 13.469], [1.606, 9.616, 21.678], [6.245, 3.692, 15.189], [9.261, 4.366, 23.685], [9.206, 4.625, 16.366], [0.21, 7.849, 19.94], [9.576, 2.619, 21.87], [6.546, 1.908, 17.275], [0.548, 9.836, 17.699], [8.111, 9.614, 23.261], [9.581, 9.619, 21.872], [4.328, 2.614, 21.872], [6.986, 9.949, 19.563], [0.213, 4.368, 20.019], [6.855, 6.116, 21.676], [9.579, 6.116, 21.866], [2.386, 4.854, 18.162], [0.654, 4.486, 16.865], [6.343, 4.723, 17.658], [2.805, 1.787, 14.43], [8.11, 2.616, 23.262], [4.33, 9.613, 21.87], [6.856, 9.61, 21.679], [6.82, 4.368, 23.632], [1.569, 7.865, 23.629], [4.478, 1.0, 17.441], [1.606, 6.113, 21.673], [6.633, 1.566, 14.826], [4.655, 1.246, 15.399], [4.33, 6.114, 21.869], [0.194, 0.869, 22.162], [1.377, 5.635, 15.388], [0.218, 2.546, 17.811], [3.271, 7.927, 16.764], [1.408, 9.602, 19.494], [9.781, 2.513, 19.585], [9.261, 7.864, 23.682], [8.386, 7.788, 16.555], [0.197, 7.865, 22.157], [5.448, 7.863, 22.162], [2.861, 6.113, 23.258], [2.86, 2.615, 23.261], [4.01, 7.863, 23.686], [6.468, 6.054, 19.48], [2.861, 9.612, 23.26], [6.853, 2.614, 21.679], [6.817, 0.864, 23.632], [4.218, 8.361, 18.469], [9.297, 7.604, 18.2], [2.65, 7.788, 19.59], [4.274, 4.666, 17.726], [1.354, 2.942, 12.725], [6.179, 7.789, 13.677], [4.419, 2.855, 18.252], [9.883, 3.033, 14.145], [7.985, 0.835, 10.827], [7.674, 3.699, 16.771], [2.422, 7.183, 15.406], [1.28, 4.879, 12.153], [7.957, 8.73, 15.108], [8.585, 9.093, 18.899], [8.588, 7.386, 13.706], [0.303, 6.344, 17.841], [4.67, 6.315, 18.501], [0.894, 8.18, 15.036], [6.85, 10.106, 15.207], [10.274, 6.418, 14.184], [4.137, 5.112, 15.964], [3.507, 7.497, 14.006], [1.168, 0.331, 14.659]]}, "structure_after_r2SCAN": {"cell_angstrom": [10.5, 10.5, 29.0], "elements": "O O O Si O Si Si Si O O O O O O Si O Si Si O O O O O O Si O Si O O Si Si Si O Si O O O Si Si O O O O O O O O Si O O O Si O Si O O O O O O Si O Si O Si O Si O Si O Si O O O O O O O Hf O O O O O O Hf Hf Hf O Hf O Hf O O Hf O O O O O O O O O O Hf O O Hf O O O O Hf O Hf Hf O O O O Hf O Hf O O Hf O O O Hf Hf O O Hf Hf Hf Hf O Hf Hf O O Hf Ti O Ti O O O Ti O Ti Ti Mg Ti O O O O O O Mg O O O", "tags": "1010001111111110011110001100010101011111001110111010111000000010011100001121121121221222111112221212112112221122111122222121122111112122222122211111111111111111111111", "positions_angstrom": [[0.082, 3.154, 15.125], [4.009, 0.845, 5.909], [3.217, 0.738, 12.839], [4.506, 9.771, 6.024], [3.148, 3.468, 6.376], [2.521, 4.906, 6.972], [3.397, 4.813, 9.926], [9.019, 3.003, 9.422], [4.692, 5.738, 13.315], [0.371, 7.885, 10.36], [9.589, 1.951, 12.758], [9.133, 10.146, 14.813], [2.31, 5.533, 10.79], [7.446, 9.238, 12.14], [4.42, 4.764, 14.558], [4.399, 2.02, 8.269], [7.486, 9.611, 6.215], [4.165, 1.939, 9.858], [3.364, 3.689, 14.086], [3.431, 0.538, 10.217], [4.59, 7.581, 11.463], [7.993, 0.663, 6.074], [10.472, 0.589, 6.458], [8.596, 8.468, 5.801], [4.543, 7.326, 13.059], [6.975, 6.726, 11.302], [9.773, 7.464, 6.357], [3.448, 8.718, 5.312], [9.188, 4.302, 8.486], [2.546, 0.132, 11.499], [3.411, 1.947, 6.971], [7.554, 9.892, 10.666], [0.634, 7.739, 5.467], [0.344, 2.118, 11.713], [2.069, 1.305, 7.63], [1.052, 0.746, 11.305], [-0.039, 9.232, 12.613], [7.256, 7.695, 12.561], [0.972, 8.183, 11.816], [7.774, 3.317, 10.432], [2.666, 6.396, 6.264], [0.243, 10.16, 8.854], [8.655, 9.053, 9.868], [3.252, 3.211, 10.216], [0.976, 6.852, 12.719], [9.349, 5.873, 6.284], [6.089, 9.78, 9.964], [0.04, 9.675, 14.151], [2.34, 9.031, 11.607], [8.902, 1.745, 8.352], [5.509, 2.03, 10.731], [9.834, 4.478, 6.998], [4.96, 5.238, 10.29], [6.977, 2.213, 11.33], [10.34, 2.871, 10.369], [1.863, 9.152, 7.153], [10.144, 7.732, 7.934], [6.03, 9.548, 5.442], [9.42, 3.087, 6.192], [0.948, 4.583, 7.146], [9.185, 1.55, 6.752], [3.348, 5.159, 8.33], [5.541, 6.716, 10.438], [7.209, 9.273, 7.778], [2.166, 7.961, 6.038], [5.03, 10.182, 17.739], [10.097, 8.716, 9.227], [6.869, 2.415, 12.955], [1.078, 0.036, 7.514], [4.611, 9.432, 7.621], [5.838, 8.989, 8.576], [5.655, 7.423, 8.964], [7.963, 2.652, 15.471], [-0.28, 1.247, 19.851], [0.874, 4.846, 23.419], [4.868, 1.422, 19.716], [7.692, 6.791, 18.801], [3.313, 1.337, 23.468], [0.11, 1.362, 16.317], [5.167, 8.476, 19.762], [0.909, 3.099, 21.462], [2.018, 1.787, 16.396], [0.873, 1.346, 23.415], [6.126, 8.34, 23.419], [7.46, 1.681, 19.491], [4.751, 4.84, 21.945], [-0.497, 4.842, 21.943], [7.419, 6.589, 23.043], [7.716, 3.9, 18.384], [5.874, 3.082, 19.068], [2.563, 10.612, 18.488], [0.78, 6.544, 19.312], [5.044, 4.79, 19.907], [3.316, 4.839, 23.469], [4.75, 1.338, 21.946], [8.564, 1.342, 23.471], [9.63, 4.761, 13.155], [0.911, 10.09, 21.461], [5.803, 4.078, 15.073], [8.567, 4.841, 23.469], [8.64, 5.08, 16.039], [-0.447, 8.292, 19.701], [8.882, 3.093, 21.653], [5.948, 2.275, 17.113], [-0.074, 10.292, 17.497], [7.417, 10.088, 23.044], [8.887, 10.094, 21.655], [3.634, 3.088, 21.656], [6.347, 10.427, 19.352], [-0.421, 4.816, 19.812], [6.161, 6.591, 21.46], [8.885, 6.591, 21.65], [1.814, 5.292, 17.991], [0.058, 4.838, 16.696], [5.753, 5.101, 17.53], [2.481, 1.944, 14.195], [7.416, 3.09, 23.046], [3.636, 10.088, 21.653], [6.162, 10.085, 21.462], [6.126, 4.843, 23.416], [0.875, 8.339, 23.413], [3.861, 1.419, 17.333], [0.912, 6.587, 21.457], [6.183, 1.859, 14.851], [4.223, 1.462, 15.306], [3.636, 6.588, 21.653], [-0.5, 1.344, 21.946], [0.988, 5.809, 15.266], [-0.289, 2.932, 17.626], [2.752, 8.252, 16.559], [0.768, 10.049, 19.274], [9.212, 2.943, 19.362], [8.567, 8.339, 23.466], [7.895, 8.208, 16.396], [-0.497, 8.34, 21.941], [4.754, 8.338, 21.946], [2.167, 6.588, 23.041], [2.166, 3.09, 23.044], [3.316, 8.338, 23.47], [5.847, 6.522, 19.31], [2.167, 10.087, 23.043], [6.159, 3.089, 21.463], [6.123, 1.339, 23.416], [3.592, 8.788, 18.274], [8.708, 8.032, 18.083], [2.0, 8.224, 19.364], [3.7, 5.111, 17.559], [1.408, 2.984, 12.581], [5.988, 7.897, 13.629], [3.824, 3.323, 18.043], [9.153, 3.265, 13.934], [7.892, 0.917, 10.942], [7.163, 4.161, 16.576], [2.118, 7.366, 15.184], [1.166, 4.946, 12.162], [7.625, 9.043, 14.882], [7.921, 9.517, 18.725], [8.39, 7.498, 13.683], [-0.337, 6.685, 17.648], [4.088, 6.764, 18.31], [0.543, 8.347, 14.943], [6.519, 10.425, 14.987], [10.018, 6.521, 14.019], [3.667, 5.613, 15.768], [3.323, 7.886, 13.917], [0.927, 0.492, 14.509]]}, "run_times": ["melt and quench of 2 cells with the learned potential PET-MAD, 64 runs (166 atoms): 2,293 to 5,733 s each on 4 vCPUs (AMD EPYC, Intel Xeon).", "r²SCAN relaxation, 127 runs (166 atoms): 90 to 1,188 s each on 16 vCPUs (AMD EPYC, Intel Xeon).", "HSE06 single point, 4 runs (166 atoms): 429 to 590 s each on 16 vCPUs (AMD EPYC)."]}